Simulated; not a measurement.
{"formula": "LiPuRuRh", "space_group": "F-43m", "property": "Bader charges", "method": {"name": "r²SCAN, with Bader's analysis of the density", "program": "our DFT code", "known_error": "In our tests on over 100 crystals, our DFT code's and VASP's mean charges of an element differed by 0.01 e in the median, and by about 0.3 e at most, in perchlorates, where our DFT code's match a calculation with all the electrons."}, "notes": ["A Bader charge is not an oxidation state: in a salt it's usually smaller, and in an alloy it also counts how the atoms share the space.", "Our own script averages the atoms' charges, and gives any maximum of the density on a bond between two like atoms of a non-metal or metalloid to those atoms.", "Electrons between the atoms, as in an electride, count as an atom's unless the density has a maximum there.", "The values leave out spin–orbit coupling.", "The remaining notes are on the crystal's structure and ground state.", "A partly filled 5f shell has several states in r²SCAN, and a calculation can end in one that is up to 0.1 eV per atom above the lowest, with another gap and another ranking of the magnetic orders. In our tests, r²SCAN's volumes for metals with moments on plutonium ran from 6% too small to 10% too large.", "The ground state's moments on plutonium are the spins alone, without the orbital moments that spin–orbit coupling brings. The real moments on plutonium, and their order, may be quite different, and in many such metals they vanish.", "DFT can miss strong correlation in the 5f bands of plutonium, so the real states at the Fermi level may be quite different.", "The magnetic orders were compared without spin–orbit coupling, which is strong on Ru, and can change which is lowest.", "r²SCAN can give a metal moments that are too large, or that the real one lacks, and can choose the wrong order."], "caution": "The crystal's structure or ground state is in some doubt; see the notes after the results.", "values": {"mean_charges_e": {"Li": 0.84, "Pu": 0.86, "Ru": -0.78, "Rh": -0.92}, "mean_basin_volumes_Å3": {"Li": 3.1, "Pu": 18.6, "Ru": 20.6, "Rh": 20.5}}, "structure": {"cell": {"a": 6.308}, "sites": [["Li", "4a", 0, 0, 0], ["Pu", "4b", 0.5, 0.5, 0.5], ["Ru", "4c", 0.25, 0.25, 0.25], ["Rh", "4d", 0.75, 0.75, 0.75]], "relaxed_in": "r²SCAN", "starting_structure": "a calculated one from the Open Quantum Materials Database"}, "ground_state": {"method": "r²SCAN", "program": "our DFT code", "energy_above_hull_meV_per_atom": 52, "magnetic_order": "ferrimagnetic"}, "notes_on_the_results": {"notes": ["The remaining notes are on the crystal's structure and ground state.", "Spin–orbit coupling takes the ground state's density of states at the Fermi level from 0.86 to 1.15 per eV per atom. So large a change may come from a sharp peak, and is then unreliable."]}, "run_times": {"this_property": ["Our DFT code, r²SCAN single point with Bader charges (4 atoms, 15×15×15 k-mesh, spin-polarised): 1.8 min on 4 vCPUs (Intel Xeon)."]}}